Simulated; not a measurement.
{"formula": "NiSnTe", "space_group": "Pmn2_1", "property": "band gap", "method": {"name": "HSE06, without phonons or spin–orbit coupling, but for the values that name the coupling", "program": "dft", "known_error": "In our tests HSE06 closed several narrow gaps, of up to 0.3 eV, and an optical one of 0.75 eV. A zero can also be false where the real crystal has a lower symmetry."}, "notes": ["The calculation keeps the crystal's symmetry, so it could miss a gap that needs orbitals or charges to order, or atoms to pair."], "structure": {"cell": {"a": 3.848, "b": 6.331, "c": 5.32}, "sites": [["Ni", "2a", 0, 0.2426, 0], ["Sn", "2a", 0, 0.6034, 0.223], ["Te", "2a", 0, 0.8836, 0.7839]], "relaxed_in": "r²SCAN", "starting_structure": "a calculated one from the Alexandria database"}, "values": {"band_gap_eV": 0.0, "band_gap_with_spin_orbit_eV": 0.0}, "ground_state": {"method": "r²SCAN", "program": "dft", "energy_above_hull_meV_per_atom": 19, "band_gap_eV": 0.0, "band_gap_with_spin_orbit_eV": 0.0, "magnetic_order": "none"}, "notes_on_the_results": {"notes": ["When HSE06 is made self-consistent with spin–orbit coupling, there is still no gap.", "The remaining notes are on the crystal's structure and ground state.", "Another structure of this formula, one built by analogy in space group Pbca, lies 14 meV per atom below the crystal."]}, "run_times": {"this_property": ["HSE06 single point with band energies (6 atoms, 128 k-points, bands at 8 k-points): 2.1 min on 16 vCPUs (AMD EPYC).", "HSE06 single point (6 atoms, 128 k-points): 43 s on 16 vCPUs (AMD EPYC).", "r²SCAN+SOC single point with band energies (6 atoms, 210 k-points, with a search for the band edges over many further k-points): 20 s on 16 vCPUs (AMD EPYC).", "HSE06+SOC single point with band energies (6 atoms, 128 k-points, bands at 3 k-points): 9.2 min on 16 vCPUs (AMD EPYC).", "Together these used 3.3 vCPU-hours."]}}